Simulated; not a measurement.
{"formula": "CuZnP2O7", "space_group": "P-1", "property": "orbital make-up of the electronic states", "method": {"name": "r²SCAN+U (U = 3 eV on Cu), with Löwdin's projections of the states", "program": "our DFT code", "known_error": "In our tests on eleven compounds of Cr to Ni, VASP's U, which acts on other orbitals than our DFT code's, gave the d states 1 to 9 points more of the valence edge, in one made the lowest empty state another band's, and moved the d states' centre up by up to 0.4 eV and the anion's p down by up to 0.6 in the five where those were compared, while another choice of orbitals often changes a share by 10 to 60% of itself."}, "notes": ["Our DFT code projects the states on free atoms' orbitals, made orthogonal by Löwdin's method, and our own script averages over energy, so counts and shares are approximate.", "A shell's centre is the mean energy of the middle 80% of its filled states, over all its element's atoms, and its marks are the means around their 10% and 90% points. Its count includes its share of the bonds, so a formally empty shell has one too.", "What a shell has below the lowest energy that is counted, as in the 2s bands of N, O and F, is left out, so its count can be short.", "In our tests against measurement (in arXiv:1505.05245 and arXiv:2007.11150), r²SCAN put the d states of Zn and Cd 1.6 to 3.2 eV too high.", "Energies are from the valence-band top, and states are counted down to −12 eV, or −17 for Zn 3d. A shell may have gaps between its marks, so its centre is a mean and needn't be a level. Weight in a distant band can pull a mark far out, and the centre too.", "The U lowers the filled states of the shell that it acts on and raises the empty ones, so these figures depend on its size.", "The shares of the highest filled and the lowest empty state are means over any states that are degenerate with them. Those within 0.3 eV can differ, since a flatter band nearby can outweigh that state.", "The rest of the states lies in shells that aren't named, such as most elements' outer s, or in no orbital, as between the atoms. Most metals' empty p shells aren't projected on, so their neighbours' counts and shares take in part of that weight.", "The remaining notes are on the crystal's structure and ground state.", "In our tests on ten oxides and oxychlorides of divalent Cu, the gap in r²SCAN with a U missed measured ones by 0.4 eV on average, and was from 1.0 too narrow to 0.4 too wide.", "r²SCAN+U can choose the wrong magnetic order, or give one to a crystal that really has none."], "caution": "The crystal's structure or ground state is in some doubt; see the notes after the results.", "structure": {"cell": {"a": 5.374, "b": 6.318, "c": 7.446, "alpha": 81.47, "beta": 88.33, "gamma": 71.89}, "sites": [["Cu", "2i", 0.2245, 0.3407, 0.3199], ["Zn", "2i", 0.1749, 0.8427, 0.8531], ["P", "2i", 0.2724, 0.3031, 0.8812], ["P", "2i", 0.3184, 0.8105, 0.4094], ["O", "2i", 0.1028, 0.5483, 0.8225], ["O", "2i", 0.104, 0.1493, 0.9265], ["O", "2i", 0.1447, 0.0481, 0.3334], ["O", "2i", 0.1949, 0.6314, 0.392], ["O", "2i", 0.417, 0.2277, 0.7013], ["O", "2i", 0.4128, 0.8033, 0.6036], ["O", "2i", 0.4635, 0.2854, 0.0307]], "relaxed_in": "r²SCAN+U (U = 3 eV on Cu)", "starting_structure": "a calculated one from the Alexandria database"}, "values": {"filled_shells": {"Cu 3d": {"electrons_per_atom": 9.2, "centre_eV": -3.12, "lower_mark_eV": -5.4, "upper_mark_eV": -1.3}, "Zn 3d": {"electrons_per_atom": 10.0, "centre_eV": -3.72, "lower_mark_eV": -5.2, "upper_mark_eV": -1.8}, "P 3p": {"electrons_per_atom": 1.1, "centre_eV": -5.61, "lower_mark_eV": -9.4, "upper_mark_eV": -2.1}, "O 2p": {"electrons_per_atom": 5.1, "centre_eV": -3.2, "lower_mark_eV": -7.2, "upper_mark_eV": -0.6}}, "shares_within_0.3_eV_of_the_valence_band_top_percent": {"O 2p": 85, "Cu 3d": 7, "Zn 3d": 6, "the rest": 2}, "shares_within_0.3_eV_of_the_conduction_band_bottom_percent": {"Cu 3d": 71, "O 2p": 22, "P 3p": 1, "the rest": 6}, "shares_of_the_highest_filled_state_percent": {"O 2p": 83, "Zn 3d": 8, "Cu 3d": 7, "the rest": 2}, "shares_of_the_lowest_empty_state_percent": {"Cu 3d": 72, "O 2p": 20, "P 3p": 2, "the rest": 6}}, "ground_state": {"method": "r²SCAN+U", "program": "our DFT code", "energy_above_hull_meV_per_atom": 0, "magnetic_order": "antiferromagnetic"}, "notes_on_the_results": {"notes": ["The remaining notes are on the crystal's structure and ground state.", "The electrons with a U may settle in several states, and this is the lowest that a search found in this cell."]}, "run_times": {"this_property": ["Our DFT code, r²SCAN+U single point with density of states (44 atoms, 45 k-points, 462-point k-mesh for the density of states, spin-polarised): 3.9 min on 16 vCPUs (AMD EPYC)."]}}